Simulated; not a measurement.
{"film": "amorphous In–Ga–Zn oxide (In:Ga:Zn = 1:1:4)", "defect": "an added water molecule", "series": "Water molecules in amorphous In–Ga–Zn oxide (In:Ga:Zn = 1:1:4), from site to site", "method": "Plane-wave PAW DFT in our DFT code, at the one k-point (¼, ¼, ¼) and at the film's own fixed lattice. r²SCAN found the structures, with the middle of a smooth cutoff at 330 eV in the searches and then at 540 eV. HSE06, DD-PBE0 and HISS are single points at those structures, at 510 eV. DD-PBE0 has 1/ε∞ = 0.272 of exact exchange, by the film's calculated ε∞, and HISS is a double range-separated hybrid. An even number of electrons was relaxed without spin, and then tested for a lower magnetic state in r²SCAN, but not in the hybrids. \"HSE06, relaxed\" is no single point, but has each structure converged again in HSE06. At each charge DFT relaxed starting structures about the site. Where a first round of those gave a form of the wanted sort, with an even number of electrons, a learned potential proposed more. The lowest form of that sort was taken, which needn't be the lowest in the cell. Where hops were searched, it then settled, step by step, into any lower minimum that it reaches with its charge kept, either over less than 0.2 eV or, if that minimum is no hop away, by a way no higher than its lowest hop. The film wasn't annealed about it. Only the neutral molecule was searched, whole or split into two hydroxyls. For those, each H in turn was also tried on every O within 6 Å of the chosen one, so they needn't be neighbours. The first starts lay within about 3.5 Å of the chosen O, and were followed wherever they relaxed to. No dispersion correction was added, which would lower a molecule's energy in the film. Its turning and rattling are treated as harmonic vibrations, which is crude in a wide void. A formation energy counts from the free molecule at rest. The edges are from a 2×2×2 mesh through Γ. Electrons that spread over more than a quarter of the atoms are the band's, and give no value. Atoms' charges and spins, lengths and harmonic wavenumbers are r²SCAN's, the last with all but the defect's own atoms held. A free energy adds the ideal gases, those atoms' modes and an O₂'s spin states, less the chosen O's three modes for each O of the film that those atoms include or replace, and no other change in the film's vibrations or edges. To see whether the glass itself had relaxed, each of r²SCAN's forms was undone and relaxed, which can miss a gain. A form one hop away wasn't, and may include one. It's the end of a hop that was recorded, and others may end lower. In, Ga and Zn count as bonded to O, F or N within 2.65, 2.35 and 2.5 Å, and to Cl within 0.35 more. Two anions are bonded within 2.1 Å, or 2.3 with Cl. A metal's count of O leaves out an added O₂. Its bond to O is broken or made if it passes that length by 0.15 Å on both sides. Coordinates are in Å from the middle of the defect's anions, or from the O that has most of a lone hole, as are a form's distances to the chosen site and to other forms. The film's change leaves out any atom that is added or taken out, with its bonds.", "film's_making": "The film is modelled by 6 cubic, periodic and stoichiometric cells of 156 atoms, with no surface and no hydrogen of their own. A learned potential cooled each from a melt, at 10 K/ps from 1,900 to 700 K, at no pressure. 2 more of this film's cells were dropped for beginning to crystallise. r²SCAN relaxed the cells to zero pressure, though a cube keeps a shear stress of about 1 GPa, and aged them: it put a vacancy (neutral, and +2) or a proton at each O, or a hydride beside each metal atom, relaxed, undid that and relaxed again, and kept any form that was over 0.04 eV lower with no O–O or metal–metal bond. A wider search can still find lower ones. A sputtered or ALD film isn't made so, and its structure may differ.", "known_errors": "At 30 sites of ten such defects in three compositions, r²SCAN's search was repeated with up to twice the starts and other random shakes. Of their 55 forms, 51 kept their energy within 0.05 eV. The other four differed by 0.3 to 0.5 eV (20 to 35% of r²SCAN's mean gap), two each way, so a search can miss a lower form. In cells four times as large, relaxed again in r²SCAN at the lower cutoff and with no new search, 55 formation energies moved by 0.13 eV, and 39 levels by 0.12 (root mean squares; both about 9% of that gap). Those of charged added O, of two holes and of two trapped electrons moved by up to 0.5. At the same structures, 16 r²SCAN levels differed in VASP by 0.04 eV, and 47 formation energies by 0.08 (root mean squares; 3 and 6% of that gap).", "lab_check": "No energy or level of this defect in an amorphous film was compared with a measurement, so those and their trends with composition are unchecked. In crystals, the enthalpies of making Zn(OH)₂, GaOOH and In(OH)₃ from their metals' oxides and water vapour were compared with measured ones, at 298 K and with r²SCAN's harmonic modes. HSE06's were 20% off (0.14 eV for each H₂O; a root mean square), within our bar of 0.2 eV, DD-PBE0's 19%, HISS's 18% and r²SCAN's 6%. HSE06's changes between metals were off by 97% of the measured changes (0.2 eV), which misses our bar of 50%, mostly as it binds GaOOH's water too weakly. The other hybrids' were about as far off, and r²SCAN's by 25%.", "cell": {"atoms": "In12 Ga12 Zn48 O84", "side_Å": 12.49, "film's_density_g/cm³": 5.7}, "site": "cell 1, site 92, an O that was chosen beside its cell's widest void", "cell's_gap_eV": {"r²SCAN": 1.2, "HSE06": 2.38, "DD-PBE0": 3.29, "HISS": 3.28, "HSE06, relaxed": 2.43}, "charges": [{"charge": "0", "starting_structures": "173", "it_is": "two hydroxyls", "its_anions": [{"atom": "O", "its_metals_(and_how_many_O_each_has)": "Ga at 1.88 Å (4 O), Zn at 2.04 Å (5 O), Zn at 2.30 Å (5 O)", "Bader_charge_e": -1.31}, {"atom": "O", "its_metals_(and_how_many_O_each_has)": "Zn at 1.93 Å (4 O), Zn at 1.99 Å (4 O)", "Bader_charge_e": -1.25}], "hydrogen": [{"nearest_O_Å": 0.965, "next_O_Å": 2.08, "between_those_O_Å": 2.94, "nearest_O's_metals": "Zn at 1.93 Å (4 O), Zn at 1.99 Å (4 O)", "other_H_Å": 6.518, "Bader_charge_e": 0.58}, {"nearest_O_Å": 1.007, "next_O_Å": 1.64, "between_those_O_Å": 2.64, "nearest_O's_metals": "Ga at 1.88 Å (4 O), Zn at 2.04 Å (5 O), Zn at 2.30 Å (5 O)", "other_H_Å": 6.518, "Bader_charge_e": 0.63}], "from_the_chosen_site_Å": 2.62, "film's_change": {"furthest_move": "Zn by 1.13 Å", "move_over_0.5_Å": "1 Zn and 5 O", "bonds_broken": "1 In–O and 3 Zn–O", "bonds_made": "3 Zn–O"}, "its_own_atoms'_wavenumbers_cm⁻¹": [3726, 2908, 1230, 946, 797, 610, 547, 425, 382, 340, 283, 165], "formation_energy_eV": {"r²SCAN": -1.09, "HSE06": -0.82, "DD-PBE0": -0.84, "HISS": -0.88, "HSE06, relaxed": -0.82}, "to_add_for_a_free_energy_eV": {"against": "0.01 bar of H₂O"}, "lowest_form_of_the_other_sort": {"it_is": "a whole molecule", "its_anions": [{"atom": "O", "its_metals_(and_how_many_O_each_has)": "Zn at 2.12 Å (5 O), Zn at 2.42 Å (5 O)", "Bader_charge_e": -1.26}], "hydrogen": [{"nearest_O_Å": 1.006, "next_O_Å": 1.69, "between_those_O_Å": 2.68, "nearest_O's_metals": "Zn at 2.12 Å (5 O), Zn at 2.42 Å (5 O)", "other_H_Å": 1.623, "Bader_charge_e": 0.64}, {"nearest_O_Å": 0.977, "next_O_Å": 2.0, "between_those_O_Å": 2.91, "nearest_O's_metals": "Zn at 2.12 Å (5 O), Zn at 2.42 Å (5 O)", "other_H_Å": 1.623, "Bader_charge_e": 0.62}], "from_the_chosen_site_Å": 3.0, "film's_change": {"furthest_move": "O by 0.28 Å"}, "its_own_atoms'_wavenumbers_cm⁻¹": [3506, 2936, 1595, 977, 816, 612, 341, 194, 170], "formation_energy_eV": {"r²SCAN": -0.93, "HSE06": -0.63, "DD-PBE0": -0.66, "HISS": -0.72, "HSE06, relaxed": -0.63}, "to_add_for_a_free_energy_eV": {"against": "0.01 bar of H₂O", "100 °C": 0.83}}}], "two_hydroxyls_over_the_whole_molecule_eV": {"r²SCAN": -0.16, "HSE06": -0.19, "DD-PBE0": -0.18, "HISS": -0.15, "HSE06, relaxed": -0.19}, "note_on_the_runs": "A run of rough relaxations has up to four, with the time of all and the steps of the longest.", "run_times": ["rough r²SCAN relaxations of a search, in our DFT code, 47 runs (156 to 159 atoms): 59 to 2,218 s each on 4 vCPUs (AMD EPYC, Intel Xeon).", "relaxations with a learned potential, and not DFT (159 atoms): 7 s on one shared H100.", "r²SCAN relaxation and single point, in our DFT code, 3 runs (156 to 159 atoms): 180 to 323 s each on 8 vCPUs (AMD EPYC, Intel Xeon).", "single points in HSE06, DD-PBE0, HISS, with the search for lower states, in our DFT code, 2 runs (159 atoms): 49 to 51 s each on one H100.", "HSE06 relaxation and single point, in our DFT code, 2 runs (159 atoms): 23 s each on one H100.", "r²SCAN force constants by finite differences, in our DFT code, 3 runs (156 to 159 atoms): 436 to 1,240 s each on 8 vCPUs (AMD EPYC, Intel Xeon).", "the molecule H₂O in each method, with its modes, in our DFT code (3 atoms): 414 s on 8 vCPUs (Intel Xeon).", "rough r²SCAN relaxations of a search, in our DFT code (156 atoms): 11 s on one H200.", "r²SCAN relaxation and single point, in our DFT code (156 atoms): 15 s on one H200.", "single points in HSE06, DD-PBE0, HISS, with the search for lower states, in our DFT code (156 atoms): 35 s on one H200.", "HSE06 relaxation and single point, in our DFT code (156 atoms): 19 s on one H200.", "single points in r²SCAN, HSE06, DD-PBE0, HISS, with the search for lower states, in our DFT code (156 atoms): 98 s on one H200.", "single points in HSE06, with the search for lower states, in our DFT code (156 atoms): 32 s on one H200."]}